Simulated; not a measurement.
{"formula": "Y2ScSb3", "space_group": "C2/m", "property": "relaxed structure and formation energy", "method": {"name": "r²SCAN+rVV10", "program": "dft"}, "notes": ["A learned potential took the relaxation's first steps, and DFT finished it. No distortion of lower symmetry was looked for, except any that an order of spins or orbitals brings, so the crystal may be unstable against one.", "The values with spin–orbit coupling rest on a further run, with no atom moved. All the others leave it out.", "The hull is built from a list of measured and predicted phases of these elements, in the same method. Most of those were relaxed by a learned potential and then loosely by DFT, which in a few left the potential's cell as it was.", "In our tests the cohesive energies of 22 transition metals missed by 0.4 eV per atom on average, and a compound carries its elements' errors in proportion.", "The states at the Fermi level are averaged over about 0.1 eV.", "A label such as Y1 counts that element's sites, in the structure's order.", "The formation energy is relative to hcp Y (ferromagnetic in r²SCAN+rVV10, unlike the real metal; the moments lower that metal by about 40 meV per Y atom), hcp Sc (ferromagnetic in r²SCAN+rVV10, unlike the real metal; the moments lower that metal by about 40 meV per Sc atom) and rhombohedral Sb.", "Our list of phases has no other structure of this formula, so none was compared."], "values": {"formation_energy_eV_per_atom": -1.3, "energy_above_hull_meV_per_atom": 13, "cohesive_energy_eV_per_atom": 4.85, "band_gap_eV": 0.0, "states_at_fermi_level_per_eV_per_atom": 0.12, "unenhanced_sommerfeld_coefficient_mJ_per_K2_per_mol_of_atoms": 0.29, "density_g_per_cm3": 5.79, "volume_Å3_per_atom": 28.09, "magnetic_order": "none", "formation_energy_with_spin_orbit_eV_per_atom": -1.301, "band_gap_with_spin_orbit_eV": 0.0, "states_at_fermi_level_with_spin_orbit_per_eV_per_atom": 0.12, "dimensions_of_bonding": 3, "is_polar": false, "nearest_neighbours_Å": {"Sc–Sb": 2.97, "Y–Sb": 3.04}, "neighbours": {"Y1": "6 Sb (2 at 3.04 and 4 at 3.10 Å) [octahedron]", "Y2": "6 Sb at 3.05 Å [octahedron]", "Y3": "6 Sb (2 at 3.05, 2 at 3.09 and 2 at 3.10 Å) [octahedron, angles 87 to 94°]", "Sc": "6 Sb (2 at 2.97 and 4 at 2.98 Å) [octahedron]", "Sb1": "2 Sc at 2.98 Å and 4 Y (1 at 3.04, 1 at 3.05 and 2 at 3.09 Å)", "Sb2": "2 Sc at 2.97 and 2.98 Å and 4 Y (2 at 3.05 and 2 at 3.10 Å)"}, "lowest_mixture_of_other_formulas": [{"formula": "YSb", "space_group": "Fm-3m", "share_of_atoms": 0.667, "formation_energy_eV_per_atom": -1.405, "structure_is_from": "the Materials Project"}, {"formula": "ScSb", "space_group": "Fm-3m", "share_of_atoms": 0.333, "formation_energy_eV_per_atom": -1.13, "structure_is_from": "the Materials Project"}], "energy_above_that_mixture_meV_per_atom": 13}, "structure": {"cell": {"a": 7.445, "b": 12.893, "c": 7.449, "beta": 109.48}, "sites": [["Y", "2a", 0, 0, 0], ["Y", "2d", 0, 0.5, 0.5], ["Y", "4g", 0, 0.3364, 0], ["Sc", "4h", 0, 0.1677, 0.5], ["Sb", "4i", 0.2375, 0, 0.738], ["Sb", "8j", 0.2488, 0.1707, 0.2589]], "relaxed_in": "r²SCAN+rVV10", "before_relaxation": {"source": "a calculated one from the Alexandria database", "space_group": "C2/m", "cell": {"a": 7.48, "b": 12.961, "c": 7.474, "beta": 109.53}, "sites": [["Y", "2a", 0, 0, 0], ["Y", "2d", 0, 0.5, 0.5], ["Y", "4g", 0, 0.3369, 0], ["Sc", "4h", 0, 0.1678, 0.5], ["Sb", "4i", 0.2369, 0, 0.7373], ["Sb", "8j", 0.2486, 0.1709, 0.259]]}}, "notes_on_the_results": {"notes": ["No lower state came from starting with parallel spins.", "Its electrons could fill whole bands, but these overlap the next by at least 1.09 eV."], "on_the_method": {"known_error": "On compounds with a large volume per atom in our tests, it missed measured formation enthalpies by 0.06 eV per atom and volumes by 1.7% on average. Its competing phases and elements may have used any of our builds. Put on one zero, their energies agreed within 0.13 meV per atom in nine of ten, but about one magnetic run in fifty ended in another state."}}, "run_times": {"relaxation_and_ground_state": ["The learned potential PET-MAD, first guess at the structure, which DFT may not use (12 atoms): 11 s on 4 vCPUs (AMD EPYC).", "r²SCAN+rVV10 single point (12 atoms, 3×3×3 k-mesh, spin-polarised): 23 s on 4 vCPUs (AMD EPYC).", "r²SCAN+rVV10 single point, 4 runs (12 atoms): from 7 s (96 k-points, light settings) to 14 s (256 k-points) on 16 vCPUs (AMD EPYC), summing to 40 s.", "r²SCAN+rVV10 relaxation (12 atoms, 5×5×5 k-mesh, 4 steps): 13 s on 16 vCPUs (AMD EPYC).", "r²SCAN+rVV10 single point with band energies (12 atoms, 135 k-points, bands at 211 k-points): 21 s on 16 vCPUs (AMD EPYC).", "r²SCAN+rVV10 single point with density of states (12 atoms, 63 k-points, 504-point k-mesh for the density of states): 19 s on 16 vCPUs (AMD EPYC).", "r²SCAN+rVV10+SOC single point with density of states (12 atoms, 63 k-points, 504-point k-mesh for the density of states): 49 s on 16 vCPUs (AMD EPYC).", "Together these used 40 vCPU-minutes."]}}